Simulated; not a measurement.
{"formula": "Rb5Li6B11O22", "space_group": "C2", "property": "relaxed structure and ground state", "method": {"name": "rVV10", "program": "VASP 6.6.1", "in_general": "The crystal is relaxed with density functional theory in VASP, a plane-wave PAW code, using rVV10, a nonlocal van der Waals functional, with spin. DFT starts from a learned potential's guess (PET-MAD or PET-OMat) where that lies near the starting structure, and from the starting structure too where the guess goes far. A few collinear magnetic orders are tried wherever a moment survives, and the relaxation keeps the starting symmetry unless such an order lowers it. All this is at 0 K, for perfectly ordered crystals, without zero-point energy, spin–orbit coupling or a Hubbard U. VASP gives the energies, forces and stresses, and our own optimiser moves the atoms and the cell, with the stress corrected for the finite cutoff."}, "values": {"volume_Å3_per_atom": 12.49, "density_g_per_cm3": 2.84, "formation_energy_eV_per_atom": -2.461, "band_gap_eV": 4.09, "least_direct_gap_eV": 4.23, "magnetic_order": "none"}, "structure": {"cell": {"a": 11.662, "b": 7.151, "c": 13.747, "beta": 106.6}, "sites": [["Rb", "2a", 0, 0, 0], ["Rb", "4c", 0.1789, 0.1537, 0.7885], ["Rb", "4c", 0.2026, 0.3473, 0.4115], ["Li", "4c", 0.0787, 0.5356, 0.5956], ["Li", "4c", 0.2067, 0.3163, 0.0444], ["Li", "4c", 0.2236, 0.6853, 0.7689], ["B", "2b", 0, 0.1628, 0.5], ["B", "4c", 0.0062, 0.8677, 0.4086], ["B", "4c", 0.0104, 0.7255, 0.7667], ["B", "4c", 0.0493, 0.4222, 0.1642], ["B", "4c", 0.1449, 0.5672, 0.9266], ["B", "4c", 0.1606, 0.9188, 0.3148], ["O", "2b", 0, 0.3515, 0.5], ["O", "2b", 0, 0.7602, 0.5], ["O", "4c", 0.0456, 0.0593, 0.59], ["O", "4c", 0.0532, 0.5405, 0.2458], ["O", "4c", 0.0629, 0.4164, 0.9144], ["O", "4c", 0.0623, 0.7626, 0.6825], ["O", "4c", 0.0742, 0.8708, 0.2233], ["O", "4c", 0.1157, 0.7205, 0.861], ["O", "4c", 0.1324, 0.8904, 0.406], ["O", "4c", 0.1412, 0.3162, 0.1585], ["O", "4c", 0.2323, 0.4887, 0.6847], ["O", "4c", 0.2506, 0.062, 0.0009]], "relaxed_in": "rVV10", "starting_structure": "a measured one from the Crystallography Open Database", "before_relaxation": {"space_group": "C2", "cell": {"a": 11.625, "b": 7.101, "c": 13.744, "beta": 106.87}, "sites": [["Rb", "2a", 0, 0, 0], ["Rb", "4c", 0.1758, 0.1466, 0.7871], ["Rb", "4c", 0.2034, 0.3501, 0.4114], ["Li", "4c", 0.0799, 0.5226, 0.5963], ["Li", "4c", 0.2077, 0.3151, 0.0458], ["Li", "4c", 0.2266, 0.6755, 0.7673], ["B", "2b", 0, 0.1541, 0.5], ["B", "4c", 0.0058, 0.8561, 0.4099], ["B", "4c", 0.0134, 0.7168, 0.7655], ["B", "4c", 0.048, 0.4195, 0.1646], ["B", "4c", 0.1471, 0.5635, 0.9269], ["B", "4c", 0.1573, 0.9113, 0.3168], ["O", "2b", 0, 0.3392, 0.5], ["O", "2b", 0, 0.7504, 0.5], ["O", "4c", 0.0457, 0.0479, 0.5894], ["O", "4c", 0.0498, 0.5354, 0.2453], ["O", "4c", 0.0629, 0.416, 0.9139], ["O", "4c", 0.0642, 0.7543, 0.6813], ["O", "4c", 0.0698, 0.8657, 0.225], ["O", "4c", 0.1184, 0.7156, 0.8587], ["O", "4c", 0.1306, 0.8768, 0.4061], ["O", "4c", 0.14, 0.3174, 0.1591], ["O", "4c", 0.2362, 0.4804, 0.6836], ["O", "4c", 0.2495, 0.0596, 0.0011]]}}, "measured": ["Measured at 153 K: a = 11.625 Å, b = 7.101 Å, c = 13.744 Å and β = 106.87° (Yang et al., Crystal Growth & Design, 2011; COD 4500907). The relaxed volume is 1.2% larger. In the measured cell, the relaxed fractional coordinates put every atom within 0.07 Å of its measured place."], "notes_on_the_results": {"notes": ["Relaxed Rb₅Li₆B₁₁O₂₂: space group C2, 44 atoms in the primitive cell, 12.49 Å³ per atom, 2.84 g/cm³", "Neighbours: Rb1 and Rb2 have 10 O at 2.81 to 3.54 Å and 2 Li at 3.23 to 3.41 Å [more O from 3.80 Å]. Rb3 has 9 O at 2.71 to 3.40 Å and 1 Li at 3.08 Å [1 more O at 3.55 Å]. Li1 has 4 O at 1.89 to 2.11 Å [LiO₄, with angles of 70 to 147°]. Li2 has 5 O at 1.93 to 2.22 Å. Li3 has 4 O at 1.84 to 2.04 Å [LiO₄, with angles of 72 to 134°]. B1, B4, B5 and B6 have 3 O at 1.33 to 1.44 Å. B2 and B3 have 4 O at 1.47 to 1.51 Å. O1, O10, O11 and O12 have 1 B at 1.33 to 1.35 Å, 2 Li at 1.84 to 2.03 Å and 2 Rb at 2.87 to 3.24 Å. O2 and O6 have 2 B at 1.48 to 1.49 Å (118 to 121° apart) and 2 Li at 1.99 to 2.11 Å. O3, O4 and O9 have 2 B at 1.40 to 1.50 Å (116 to 123° apart) and 2 Rb (1 at 2.71 to 2.81 and 1 at 3.31 to 3.39 Å). O5 has 2 B at 1.42 and 1.44 Å (120° apart), 1 Li at 2.19 Å and 2 Rb at 3.11 and 3.36 Å. O7 has 2 B at 1.41 and 1.47 Å (115° apart) and 3 Rb (1 at 3.08, 1 at 3.32 and 1 at 3.54 Å). O8 has 2 B at 1.40 and 1.51 Å (124° apart), 2 Li at 2.04 and 2.22 Å and 2 Rb at 3.31 and 3.40 Å. The shortest Li–B distance is 2.39 Å, Li–Li 2.63 Å and Rb–B 3.23 Å.", "Formation energy: −2.461 eV per atom, from bcc Rb (space group Im-3m), bcc Li (space group Im-3m), α-rhombohedral B (space group R-3m) and O₂ molecules.", "Magnetism: no moments survive from a start with parallel spins.", "Band gap (rVV10): 4.09 eV, indirect, from a point near k = (0, 0.66, 0) to Γ. The least direct gap is 4.23 eV, at Γ. Here k is in the reciprocal axes of the conventional cell."]}, "run_times": {"this_calculation": ["The learned potential PET-MAD, first guess at the structure, which DFT may not use (44 atoms): 37 s on 4 vCPUs (Intel Xeon).", "VASP, rVV10 single point, 2 runs (44 atoms): 16 min (15 k-points, spin-polarised, light settings) and 21 min (42 k-points) on 32 vCPUs (AMD EPYC).", "The learned potential PET-OMat, finite-difference Hessian to precondition DFT's relaxation (44 atoms): 25 s on 4 vCPUs (AMD EPYC).", "VASP, rVV10 relaxation (44 atoms, 15 k-points, 4 steps): 18 min on 32 vCPUs (AMD EPYC).", "VASP, rVV10 single point with band energies (44 atoms, 24 k-points, bands at 65 k-points): 13 min on 32 vCPUs (AMD EPYC).", "Together these used 36 vCPU-hours."]}}